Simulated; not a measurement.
{"series": "Guests put into the same voids of amorphous Ru₇₀Ta₃₀, in which only the guest changes", "guest": "Rh", "host": "amorphous Ru₇₀Ta₃₀", "what": "One extra Rh atom, put in turn into each cell's roomiest void and the roomiest that lies 4.5 Å or more from that, and the lowest way that was found out of the place in which it comes to rest. That can be the site of a host atom, which it has pushed away. These are single hops, often uphill or with neighbours moving too, and not a path across the film.", "method": "Plane-wave PAW DFT in our DFT code, in neutral cells at the host's own lattice, with a Gaussian smearing of 0.1 eV and no vibrational terms. r²SCAN relaxed the atoms to about 0.025 eV/Å, and ran climbing-image elastic bands to 0.06, at the one k-point (¼, ¼, ¼) and without the program's default test that a top has only one unstable direction. Its energies are single points with a search for lower electronic states, on a shifted 2×2×2 mesh, with a smooth cutoff centred on 510 eV, and are extrapolated to no smearing. PBEsol and RPBE have the same structures, scaled to the host's volume in that functional, with no relaxation or search of their own, so a very low barrier can come out negative. They start from r²SCAN's state, or for a foreign guest from V to Ni afresh, with a moment on it.", "search": "The learned potential PET-MAD-S 1.6 let the guest fall, up to six times, to any lower state that it found within 2 Å or behind a barrier under 0.3 eV. It then pulled it in up to 16 directions until it rested in a well 2 Å or more away, and relaxed up to six of those paths. r²SCAN ran up to four of the lowest. From r²SCAN's start, another learned potential then made bands to up to 32 points around the guest, and r²SCAN ran up to three of the lowest. Where r²SCAN met a lower start, both searches proposed again from there, for up to six rounds in all. r²SCAN's lowest band from the last start that moves the guest 1.8 Å or more is given, with any that ends in a well preferred.", "definitions": "The solution energy is the cell's with the guest, less the host's and that of an atom of the guest's element. Where the host relaxed to a lower state once the guest was taken out, that state is the reference (host_settled_by_eV). The barrier is the path's top over its start, and the top over the element is the sum of those two. Any settling of the glass along the path counts in its top and end. An element's reference is its crystal, relaxed in each functional: face-centred cubic Rh. A rate is (kT/h) exp(−barrier/kT), with that prefactor assumed, for a guest that is already at the start. It ignores the hop back, and so is no rate of diffusion. Neighbours lie within 0.45 Å of the sum of the two covalent radii. Charges and volumes are Bader's, and are null where the program warned of unstable basins at or beside the guest, and for Be, whose charges proved erratic. Moments are Hirshfeld's, and in a host that is otherwise no magnet a small one on the cell alone may be an artefact. atoms_near lists those within 3.6 Å of the guest, by their x, y and z from it in Å. band is at the one k-point, and gives each image's distance of the guest from its start in Å, and its energy in eV. Of the other bands, an unfinished one was usually stopped as too high, so its top is no saddle, and one to no well ends under 0.05 eV below its top. band's_warnings are the program's own codes. estimated_change_at_a_relaxed_volume_eV comes from the pressures and the bulk modulus, and isn't included in any value.", "lab_check": "This missed its check. In 16 scored cases in glasses of metals alone, the main method's mean barrier was on average 48% from the measured activation energy of diffusion (Hahn et al., 1987; Dörner and Mehrer, 1991; Sharma et al., 1994; Faupel et al., 2003; Rigoni et al., 2024), and too low in all, where our mark was 20%. So these single hops' barriers and rates shouldn't be taken for those of long-range diffusion. Changes between guests in one glass were off by a mean of 0.18 eV, or 65% of their measured size, and 8 of the 8 over 0.3 eV had the right sign. Ag's mean barrier in CuZr was 32% over a doubtful measurement that we had set aside beforehand. No solution energy was checked.", "known_errors": "Sites differ, so in nitrides and carbides a case's mean solution energy has a standard error of about 0.24 eV (34% of its typical size), and its mean barrier one of 0.23 eV (18%). In other hosts those are 0.16 eV (26%) and 0.18 eV (16%). A missed path leaves a barrier too high, and a missed site leaves a solution energy too high and usually its barrier too low. A settling of the glass that no run exposed counts as binding, and leaves a solution energy too low. The later rounds of the search lowered the first round's top by over 0.1 eV in 161 of 791 voids. In 5% of hops the motion across the top is chiefly the host's, so the barrier of the guest's own step may differ. In 15 cases, a search twice as hard from another seed moved 90 solution energies by a mean of 0.24 eV (31% of their mean size): 22 down and 14 up by over 0.1 eV, and at worst by 2.0. It moved 88 barriers by a mean of 0.29 eV (22% of their mean size): 22 down and 24 up by over 0.1 eV, and at worst by 2.5. It moved those 15 cases' mean barriers by a mean of 0.16 eV (12% of their mean size). Going from the one k-point to the mesh moved 1309 barriers of voids and vacancies by a mean of 0.05 eV (5% of their mean size), and a 3×3×3 mesh then moved 16 voids' barriers by a mean of 0.02 eV (1% of their mean size). VASP's r²SCAN, on the same structures, differed from 23 barriers by a mean of 0.005 eV (0.5% of their mean size). The test of a top's order left 13 voids' barriers unchanged, 12 of them in metallic glasses. Three more, in trial cells of nitrides, gave no comparison, as the repeat found a lower start. No larger cell was tried.", "the_host": {"cells": "3 periodic cells with no surface, chosen from four or five for a low energy and no strong Bragg peak, though so small a cell can be partly ordered or demixed. Learned potentials quenched them from the melt (NEP89, under 1 GPa, at about 100 K/ps; PET-MAD-S 1.6 at about 60 K/ps). The learned PET-MAD-S 1.6 annealed each briefly and kept whichever of 460 or more local disturbances, swaps of unlike atoms among them, lowered it, and r²SCAN relaxed it to about zero stress. Such a glass can still settle further, and a deposited film can be more porous, less pure or crystalline.", "atoms_in_a_cell": {"Ru": 70, "Ta": 30}, "in_r²SCAN_without_spin": {"density_g_cm3": 13.65, "one_cell's_rough_bulk_modulus_GPa": 280, "states_at_the_Fermi_level_per_eV_and_atom": 0.82, "mean_Bader_charges_e": {"Ru": -0.55, "Ta": 1.28}}}, "over_the_voids": {"solution_energy_eV": {"count": 6, "mean": {"r²SCAN": -0.24, "PBEsol": -0.33, "RPBE": -0.26}, "r²SCAN's_range": [-0.83, 0.32], "r²SCAN's_standard_error": 0.21, "methods'_agreement_beyond_0.05_eV": {"on_each_member's_sign": {"agree": 5, "disagree": 1}, "on_each_pair's_order": {"agree": 14, "disagree": 0, "too_close_to_tell": 1}}}, "barrier_eV": {"count": 6, "mean": {"r²SCAN": 1.76, "PBEsol": 1.86, "RPBE": 1.68}, "r²SCAN's_range": [0.54, 2.82], "r²SCAN's_standard_error": 0.3, "methods'_agreement_beyond_0.05_eV": {"on_each_member's_sign": {"agree": 6, "disagree": 0}, "on_each_pair's_order": {"agree": 14, "disagree": 0, "too_close_to_tell": 1}}}, "top_over_the_element_eV": {"count": 6, "mean": {"r²SCAN": 1.53, "PBEsol": 1.53, "RPBE": 1.43}, "r²SCAN's_range": [0.67], "r²SCAN's_standard_error": 0.3, "methods'_agreement_beyond_0.05_eV": {"on_each_member's_sign": {"agree": 6, "disagree": 0}, "on_each_pair's_order": {"agree": 14, "disagree": 0, "too_close_to_tell": 1}}}}, "voids": [{"cell": 1, "took_the_site_of_a_host_atom": "Ru", "solution_energy_eV": {"r²SCAN": 0.32, "PBEsol": 0.26, "RPBE": 0.27}, "end_over_start_eV": {"PBEsol": 1.83, "RPBE": 1.7}, "log10_of_the_hop's_rate_per_s": {"100 °C": {"r²SCAN": -14.5, "PBEsol": -15.7, "RPBE": -13.3, "spread": 2.4}, "400 °C": {"r²SCAN": -2.0, "PBEsol": -2.7, "RPBE": -1.3, "spread": 1.4}}, "in_r²SCAN": {"start's_distance_from_the_void_Å": 2.1, "at_the_start": {"neighbours": {"Ru": {"count": 7, "shortest_Å": 2.65, "mean_Å": 2.82}, "Ta": {"count": 4, "shortest_Å": 2.46, "mean_Å": 2.65}}, "charge_e": -0.89, "volume_Å³": 16.9, "moment_μB": 0.0}, "host_atoms_displaced_over_1_Å_at_the_start": {"Ru": 2, "Ta": 1}, "rise_in_the_cell's_pressure_on_insertion_GPa": 2.22, "estimated_change_at_a_relaxed_volume_eV": {"solution_energy": -0.09, "barrier": -0.05}, "at_the_top": {"neighbours": {"Ru": {"count": 6, "shortest_Å": 2.55, "mean_Å": 2.8}, "Ta": {"count": 5, "shortest_Å": 2.44, "mean_Å": 2.75}}, "charge_e": -0.85, "volume_Å³": 16.6, "moment_μB": 0.0, "atoms_near": "Ta 0.28 -0.49 2.37; Ta -1.45 0.34 -2.02; Ru 2.45 0.62 -0.34; Ru 1.16 -0.83 -2.26; Ru -2.40 -0.19 1.20; Ru 0.56 1.79 -1.98; Ta 1.86 -2.15 0.11; Ta -1.65 2.34 0.35; Ru -0.58 -2.77 0.70; Ta 1.36 2.30 1.55; Ru -0.76 -2.53 -1.88; Ru -0.90 1.69 2.86; Ru -2.82 -2.10 -0.48"}, "moving_most_across_the_top": "Ru, 3.5 Å from the guest", "at_the_end": {"neighbours": {"Ru": {"count": 7, "shortest_Å": 2.64, "mean_Å": 2.74}, "Ta": {"count": 4, "shortest_Å": 2.5, "mean_Å": 2.68}}, "charge_e": -0.83, "volume_Å³": 16.2, "moment_μB": 0.0}, "jump_Å": 2.04, "neighbours_left_behind": 6, "other_atoms_that_moved_over_1_Å": ["Ta 2.2", "Ta 1.8", "Ru 1.8", "Ta 1.4", "Ru 1.0"], "band": [[0.0, 0.0], [0.9, 1.3], [1.4, 1.38], [1.7, 1.71], [1.8, 1.63], [1.8, 2.05], [2.0, 1.73]], "other_bands'_tops_eV": ["2.05", "2.36 (unfinished)", "2.57 (unfinished)", "2.79 (unfinished)", "2.81 (unfinished)", "3.30 (unfinished)"], "moved_with_spin": false, "rise_in_the_cell's_pressure_from_start_to_top_GPa": 0.63}}, {"cell": 1, "took_the_site_of_a_host_atom": "Ru", "doubts": ["Some of these results are doubtful; see the notes after them."], "solution_energy_eV": {"r²SCAN": 0.22, "PBEsol": 0.27, "RPBE": 0.18}, "barrier_eV": {"r²SCAN": 1.54, "PBEsol": 1.57, "RPBE": 1.42}, "top_over_the_element_eV": {"r²SCAN": 1.76, "PBEsol": 1.84, "RPBE": 1.6}, "end_over_start_eV": {"r²SCAN": 1.11, "PBEsol": 1.12, "RPBE": 1.04}, "log10_of_the_hop's_rate_per_s": {"100 °C": {"r²SCAN": -7.9, "PBEsol": -8.3, "RPBE": -6.3, "spread": 2.0}, "400 °C": {"r²SCAN": 1.6, "PBEsol": 1.4, "RPBE": 2.5, "spread": 1.1}}, "in_r²SCAN": {"start's_distance_from_the_void_Å": 2.1, "at_the_start": {"neighbours": {"Ru": {"count": 9, "shortest_Å": 2.68, "mean_Å": 2.92}, "Ta": {"count": 4, "shortest_Å": 2.59, "mean_Å": 2.75}}, "charge_e": -0.77, "volume_Å³": 17.0, "moment_μB": 0.0}, "host_atoms_displaced_over_1_Å_at_the_start": {"Ru": 2, "Ta": 1}, "rise_in_the_cell's_pressure_on_insertion_GPa": 2.53, "estimated_change_at_a_relaxed_volume_eV": {"solution_energy": -0.11, "barrier": -0.06}, "at_the_top": {"neighbours": {"Ru": {"count": 7, "shortest_Å": 2.67, "mean_Å": 2.8}, "Ta": {"count": 5, "shortest_Å": 2.5, "mean_Å": 2.82}}, "charge_e": -0.76, "volume_Å³": 16.3, "moment_μB": 0.0}, "moving_most_across_the_top": "Ta, 5.2 Å from the guest", "at_the_end": {"neighbours": {"Ru": {"count": 7, "shortest_Å": 2.67, "mean_Å": 2.81}, "Ta": {"count": 5, "shortest_Å": 2.51, "mean_Å": 2.79}}, "charge_e": -0.78, "volume_Å³": 16.4, "moment_μB": 0.0}, "jump_Å": 2.29, "neighbours_left_behind": 6, "other_atoms_that_moved_over_1_Å": ["Ru 2.3", "Ru 2.1", "Ta 1.8", "Ru 1.7", "Ta 1.6", "Ru 1.1"], "band": [[0.0, 0.0], [0.1, 0.04], [0.2, 0.25], [0.2, 0.14], [0.2, 0.11], [0.5, 0.64], [1.0, 0.37], [1.4, 1.07], [1.9, 1.45], [2.2, 1.59], [2.3, 1.18]], "other_bands'_tops_eV": ["1.79", "3.46 (unfinished)", "3.50 (unfinished)", "4.80 (unfinished)"], "moved_with_spin": false, "rise_in_the_cell's_pressure_from_start_to_top_GPa": 0.62}, "notes_on_the_results": {"doubts": ["The motion across the top is chiefly that of other atoms, so the barrier of the hopping atom's own step may differ."]}}, {"cell": 2, "solution_energy_eV": {"r²SCAN": -0.75, "PBEsol": -0.85, "RPBE": -0.72}, "barrier_eV": {"r²SCAN": 1.99, "PBEsol": 2.1, "RPBE": 1.9}, "top_over_the_element_eV": {"r²SCAN": 1.24, "PBEsol": 1.25, "RPBE": 1.17}, "end_over_start_eV": {"r²SCAN": 1.9, "PBEsol": 2.0, "RPBE": 1.8}, "log10_of_the_hop's_rate_per_s": {"100 °C": {"r²SCAN": -14.0, "PBEsol": -15.5, "RPBE": -12.7, "spread": 2.8}, "400 °C": {"r²SCAN": -1.7, "PBEsol": -2.6, "RPBE": -1.1, "spread": 1.5}}, "in_r²SCAN": {"start's_distance_from_the_void_Å": 0.6, "at_the_start": {"neighbours": {"Ru": {"count": 6, "shortest_Å": 2.6, "mean_Å": 2.72}, "Ta": {"count": 5, "shortest_Å": 2.44, "mean_Å": 2.73}}, "charge_e": -0.91, "volume_Å³": 16.0, "moment_μB": 0.0, "atoms_near": "Ta 1.78 0.26 1.66; Ru -1.72 0.79 -1.79; Ta -1.53 -1.98 -0.84; Ru -2.47 0.60 0.79; Ru 0.46 -1.20 -2.33; Ru 0.69 -2.55 0.34; Ta 1.90 1.38 -1.33; Ta -1.02 -1.41 2.07; Ru 0.10 2.74 -0.07; Ru 2.68 -1.16 -0.66; Ta -0.73 2.08 2.27"}, "host_atoms_displaced_over_1_Å_at_the_start": {}, "rise_in_the_cell's_pressure_on_insertion_GPa": 2.11, "estimated_change_at_a_relaxed_volume_eV": {"solution_energy": -0.08, "barrier": -0.06}, "at_the_top": {"neighbours": {"Ru": {"count": 7, "shortest_Å": 2.52, "mean_Å": 2.88}, "Ta": {"count": 4, "shortest_Å": 2.5, "mean_Å": 2.63}}, "charge_e": -0.8, "volume_Å³": 16.8, "moment_μB": 0.0, "atoms_near": "Ta -0.53 -2.42 0.33; Ta 2.41 0.71 -0.13; Ru -1.88 1.45 -0.85; Ru 1.09 0.54 2.29; Ta -0.72 -1.04 -2.33; Ta -0.16 2.69 0.88; Ru -2.05 0.91 1.76; Ru 1.51 -1.95 -1.49; Ru -2.70 -1.19 -0.30; Ru 2.22 -1.90 1.00; Ru 0.69 2.81 -1.44; Ru 0.06 -2.08 2.82"}, "moving_most_across_the_top": "the guest", "at_the_end": {"neighbours": {"Ru": {"count": 7, "shortest_Å": 2.52, "mean_Å": 2.79}, "Ta": {"count": 4, "shortest_Å": 2.51, "mean_Å": 2.72}}, "charge_e": -0.74, "volume_Å³": 16.5, "moment_μB": 0.0}, "jump_Å": 2.23, "neighbours_left_behind": 5, "other_atoms_that_moved_over_1_Å": ["Ta 1.9"], "band": [[0.0, 0.0], [0.1, 0.13], [0.2, 0.49], [0.5, 0.85], [0.7, 1.15], [1.0, 1.55], [1.3, 1.87], [1.6, 2.05], [1.8, 2.1], [2.0, 2.07], [2.2, 2.0]], "other_bands'_tops_eV": ["2.11", "2.11", "2.26", "2.93 (unfinished)", "3.46 (unfinished)"], "moved_with_spin": false, "rise_in_the_cell's_pressure_from_start_to_top_GPa": 0.76}}, {"cell": 2, "took_the_site_of_a_host_atom": "Ru", "solution_energy_eV": {"r²SCAN": -0.5, "PBEsol": -0.59, "RPBE": -0.5}, "barrier_eV": {"r²SCAN": 2.82, "PBEsol": 2.94, "RPBE": 2.68}, "top_over_the_element_eV": {"r²SCAN": 2.32, "RPBE": 2.18}, "end_over_start_eV": {"r²SCAN": -0.08, "PBEsol": -0.11, "RPBE": -0.08}, "log10_of_the_hop's_rate_per_s": {"100 °C": {"r²SCAN": -25.2, "PBEsol": -26.8, "RPBE": -23.3, "spread": 3.5}, "400 °C": {"r²SCAN": -7.9, "PBEsol": -8.9, "RPBE": -6.9, "spread": 2.0}}, "in_r²SCAN": {"start's_distance_from_the_void_Å": 1.7, "at_the_start": {"neighbours": {"Ru": {"count": 9, "shortest_Å": 2.48, "mean_Å": 2.75}, "Ta": {"count": 3, "shortest_Å": 2.67, "mean_Å": 2.85}}, "charge_e": -0.51, "volume_Å³": 15.5, "moment_μB": 0.0, "atoms_near": "Ru -0.83 -2.32 0.29; Ru -0.28 2.55 0.61; Ru 1.12 -1.13 2.13; Ta 1.93 1.43 -1.18; Ru 0.17 -0.01 -2.71; Ru -2.52 0.92 0.53; Ru -1.14 1.88 -1.64; Ru 1.92 1.38 1.50; Ru -1.47 -0.75 2.34; Ta -2.39 -0.60 -1.56; Ta 1.66 -1.99 -1.42; Ru 3.05 -0.63 0.36"}, "host_atoms_displaced_over_1_Å_at_the_start": {"Ru": 2}, "rise_in_the_cell's_pressure_on_insertion_GPa": 2.18, "estimated_change_at_a_relaxed_volume_eV": {"solution_energy": -0.08, "barrier": -0.07}, "at_the_top": {"neighbours": {"Ru": {"count": 8, "shortest_Å": 2.29, "mean_Å": 2.67}, "Ta": {"count": 2, "shortest_Å": 2.64, "mean_Å": 2.79}}, "charge_e": -0.43, "volume_Å³": 15.0, "moment_μB": 0.0}, "moving_most_across_the_top": "Ru, 2.3 Å from the guest", "at_the_end": {"neighbours": {"Ru": {"count": 6, "shortest_Å": 2.6, "mean_Å": 2.72}, "Ta": {"count": 5, "shortest_Å": 2.46, "mean_Å": 2.79}}, "charge_e": -0.81, "volume_Å³": 16.2, "moment_μB": 0.0}, "jump_Å": 2.65, "neighbours_left_behind": 7, "other_atoms_that_moved_over_1_Å": ["Ru 2.7"], "band": [[0.0, 0.0], [0.4, 1.09], [1.0, 2.55], [1.4, 2.84], [1.4, 2.47], [1.1, 2.65], [0.8, 2.53], [0.9, 2.49], [1.4, 2.23], [2.3, 0.79], [2.6, -0.1]], "other_bands'_tops_eV": ["3.14", "3.30 (unfinished)", "3.45 (unfinished)", "3.96 (unfinished)"], "moved_with_spin": false, "rise_in_the_cell's_pressure_from_start_to_top_GPa": 0.83}}, {"cell": 3, "doubts": ["Some of these results are doubtful; see the notes after them."], "solution_energy_eV": {"r²SCAN": 0.12, "PBEsol": -0.16, "RPBE": 0.03}, "barrier_eV": {"r²SCAN": 0.54, "PBEsol": 0.58, "RPBE": 0.53}, "top_over_the_element_eV": {"r²SCAN": 0.67, "PBEsol": 0.43, "RPBE": 0.56}, "end_over_start_eV": {"r²SCAN": 0.39, "PBEsol": 0.5, "RPBE": 0.4}, "log10_of_the_hop's_rate_per_s": {"100 °C": {"r²SCAN": 5.6, "PBEsol": 5.0, "RPBE": 5.7, "spread": 0.7}, "400 °C": {"r²SCAN": 9.1, "PBEsol": 8.8, "RPBE": 9.2, "spread": 0.4}}, "in_r²SCAN": {"start's_distance_from_the_void_Å": 2.5, "at_the_start": {"neighbours": {"Ru": {"count": 8, "shortest_Å": 2.5, "mean_Å": 2.71}, "Ta": {"count": 3, "shortest_Å": 2.5, "mean_Å": 2.64}}, "charge_e": -0.76, "volume_Å³": 15.4, "moment_μB": 0.0}, "host_atoms_displaced_over_1_Å_at_the_start": {"Ru": 9, "Ta": 4}, "rise_in_the_cell's_pressure_on_insertion_GPa": 2.5, "estimated_change_at_a_relaxed_volume_eV": {"solution_energy": -0.12, "barrier": 0.01}, "at_the_top": {"neighbours": {"Ru": {"count": 6, "shortest_Å": 2.46, "mean_Å": 2.72}, "Ta": {"count": 4, "shortest_Å": 2.4, "mean_Å": 2.73}}, "charge_e": -0.81, "volume_Å³": 16.6, "moment_μB": 0.0}, "moving_most_across_the_top": "Ru, 5.3 Å from the guest", "at_the_end": {"neighbours": {"Ru": {"count": 6, "shortest_Å": 2.45, "mean_Å": 2.72}, "Ta": {"count": 4, "shortest_Å": 2.39, "mean_Å": 2.77}}, "charge_e": -0.77, "volume_Å³": 16.8, "moment_μB": 0.0}, "jump_Å": 2.03, "neighbours_left_behind": 4, "other_atoms_that_moved_over_1_Å": ["Ru 1.3", "Ru 1.2", "Ta 1.2"], "band": [[0.0, 0.0], [0.1, 0.07], [0.5, 0.36], [1.2, 0.16], [1.3, 0.19], [1.8, 0.27], [1.9, 0.34], [1.9, 0.37], [1.9, 0.37], [2.0, 0.53], [2.0, 0.37]], "other_bands'_tops_eV": ["0.80", "2.25 (unfinished)", "2.47 (unfinished)"], "moved_with_spin": false, "rise_in_the_cell's_pressure_from_start_to_top_GPa": -0.14}, "notes_on_the_results": {"doubts": ["The motion across the top is chiefly that of other atoms, so the barrier of the hopping atom's own step may differ."]}}, {"cell": 3, "solution_energy_eV": {"r²SCAN": -0.83, "PBEsol": -0.9, "RPBE": -0.8}, "barrier_eV": {"r²SCAN": 1.66, "PBEsol": 1.83, "RPBE": 1.63}, "top_over_the_element_eV": {"r²SCAN": 0.83, "PBEsol": 0.93, "RPBE": 0.83}, "end_over_start_eV": {"r²SCAN": 0.96, "PBEsol": 1.11, "RPBE": 0.95}, "log10_of_the_hop's_rate_per_s": {"100 °C": {"r²SCAN": -9.5, "PBEsol": -11.8, "RPBE": -9.1, "spread": 2.7}, "400 °C": {"r²SCAN": 0.7, "PBEsol": -0.6, "RPBE": 0.9, "spread": 1.5}}, "host_settled_by_eV": {"r²SCAN": 0.26}, "in_r²SCAN": {"start's_distance_from_the_void_Å": 0.6, "at_the_start": {"neighbours": {"Ru": {"count": 6, "shortest_Å": 2.51, "mean_Å": 2.71}, "Ta": {"count": 4, "shortest_Å": 2.46, "mean_Å": 2.67}}, "charge_e": -0.81, "volume_Å³": 16.0, "moment_μB": 0.0}, "host_atoms_displaced_over_1_Å_at_the_start": {"Ru": 6}, "rise_in_the_cell's_pressure_on_insertion_GPa": 1.85, "estimated_change_at_a_relaxed_volume_eV": {"solution_energy": -0.06, "barrier": -0.07}, "at_the_top": {"neighbours": {"Ru": {"count": 7, "shortest_Å": 2.48, "mean_Å": 2.78}, "Ta": {"count": 5, "shortest_Å": 2.69, "mean_Å": 2.95}}, "charge_e": -0.71, "volume_Å³": 16.8, "moment_μB": 0.0, "atoms_near": "Ru 0.13 -1.50 -1.96; Ru 0.92 1.64 1.70; Ru -1.50 1.69 1.20; Ru 0.03 -2.62 0.38; Ta 2.01 0.74 -1.63; Ta -0.52 -0.78 2.61; Ru 2.37 -1.61 -0.20; Ta -0.59 2.66 -1.01; Ta -2.60 0.43 -1.42; Ru 2.00 -0.91 2.13; Ru -0.63 1.15 -3.02; Ta -2.70 -2.08 -0.17; Ru -3.15 -0.14 1.68"}, "moving_most_across_the_top": "Ru, 2.5 Å from the guest", "at_the_end": {"neighbours": {"Ru": {"count": 7, "shortest_Å": 2.59, "mean_Å": 2.73}, "Ta": {"count": 4, "shortest_Å": 2.6, "mean_Å": 2.78}}, "charge_e": -0.69, "volume_Å³": 16.1, "moment_μB": 0.0}, "jump_Å": 2.59, "neighbours_left_behind": 5, "other_atoms_that_moved_over_1_Å": ["Ru 2.6", "Ru 1.2"], "band": [[0.0, 0.0], [0.2, 0.11], [0.5, 0.41], [0.9, 1.35], [1.2, 1.6], [1.4, 1.52], [1.7, 1.26], [2.0, 1.13], [2.3, 1.2], [2.5, 1.01], [2.6, 0.89]], "other_bands'_tops_eV": ["1.73", "1.75 (unfinished)", "2.01 (unfinished)", "2.09 (unfinished)", "2.16 (unfinished)"], "moved_with_spin": false, "rise_in_the_cell's_pressure_from_start_to_top_GPa": 0.91}}], "run_times": ["a search for paths on the learned potential PET-MAD-S 1.6 (101 atoms): 4,705 s on 16 vCPUs (AMD EPYC).", "r²SCAN relaxations and elastic bands in our DFT code, for a guest in a void, 6 runs (101 atoms): 2,297 to 4,787 s each on 16 vCPUs (AMD EPYC, Intel Xeon).", "searches for saddles and their ends with a learned potential, and not DFT, 6 runs (101 atoms): 68 to 139 s each on one shared H100.", "r²SCAN relaxations and elastic bands in our DFT code, for a guest in a void, 8 runs (101 atoms): 49 to 160 s each on one H200.", "a search for paths on the learned potential PET-MAD-S 1.6, 2 runs (101 atoms): 2,090 to 3,797 s each on 4 vCPUs (AMD EPYC).", "searches for lower electronic states, and single points in r²SCAN, PBEsol and RPBE, in our DFT code, 9 runs (100 to 101 atoms): 44 to 155 s each on one H200.", "r²SCAN relaxation of an element's crystal in our DFT code (1 atoms): 9 s on 8 vCPUs (AMD EPYC).", "PBEsol relaxation of an element's crystal in our DFT code (1 atoms): 7 s on 8 vCPUs (AMD EPYC).", "RPBE relaxation of an element's crystal in our DFT code (1 atoms): 9 s on 8 vCPUs (AMD EPYC).", "searches for lower electronic states, and single points in r²SCAN, PBEsol and RPBE, in our DFT code (100 atoms): 60 s on one H100."]}